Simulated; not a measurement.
{"formula": "CsTl2PbBr5", "space_group": "Immm", "property": "refractive index and optical absorption", "method": {"name": "r²SCAN with spin–orbit coupling, by independent particles, with the shift that would give HSE06's gap without the coupling, and without excitons, local fields or phonons", "program": "dft", "known_error": "In our tests it missed 15 measured gaps of compounds of Tl, Pb or Bi by 0.4 eV on average, mostly too low, and eight refractive indices were 4% too high."}, "notes": ["Each transition is smeared by 0.1 eV, which limits how well an onset is placed.", "In our tests on five halides of Tl or Pb, HSE06's gap with the coupling was 0.4 to 1.0 eV narrower than the measured one.", "The remaining notes are on the crystal's structure and ground state.", "Without spin–orbit coupling, the gap in r²SCAN+rVV10 of a halide of Tl or Pb is typically about 10% too narrow.", "With spin–orbit coupling a gap in r²SCAN+rVV10 is usually too narrow, so it needn't be nearer the real one than the gap without."], "values": {"refractive_index_at_long_wavelengths": 2.12, "electronic_permittivity": 4.49, "refractive_index_at_589_nm": 2.34, "refractive_index_at_589_nm_by_polarisation": {"along a": 2.38, "along b": 2.25, "along c": 2.39}, "birefringence_at_long_wavelengths": 0.115, "birefringence_at_589_nm": 0.144, "abbe_number": null, "onset_of_direct_absorption_at_1_per_μm_eV": 2.34, "onset_above_band_gap_eV": 0.0, "onset_of_direct_absorption_at_10_per_μm_eV": 2.76, "direct_absorption_at_589_nm_per_μm": 0, "efficiency_of_an_ideal_solar_cell_0.5_μm_thick_by_direct_absorption_percent": 15.2}, "structure": {"cell": {"a": 5.7, "b": 7.918, "c": 16.012}, "sites": [["Cs", "2a", 0, 0, 0], ["Tl", "4j", 0.5, 0, 0.2926], ["Pb", "2c", 0.5, 0.5, 0], ["Br", "2d", 0.5, 0, 0.5], ["Br", "8l", 0, 0.2543, 0.3622]], "relaxed_in": "r²SCAN+rVV10", "starting_structure": "a calculated one from the Alexandria database"}, "ground_state": {"method": "r²SCAN+rVV10", "program": "dft", "energy_above_hull_meV_per_atom": 78, "magnetic_order": "none"}, "notes_on_the_results": {"notes": ["Every transition is moved up by 0.29 eV, which without the coupling would make the least direct gap 3.06 eV, as in HSE06. The coupling narrows r²SCAN's least direct gap by 0.71 eV, to 2.06 eV, which the shift makes 2.34 eV. It narrows r²SCAN's band gap by 0.71 eV, and the same change turns the 3.06 eV in HSE06 into 2.34 eV.", "The polarisations' onsets lie close together: their spread, from where one reaches 1 per μm to where all do, is 0.06 eV.", "Up to 9 eV, the mean ε₂, smoothed by 0.1 eV, has peaks of 1.8 at 2.8 eV, 5.4 at 5.0 eV and 2.6 at 8.5 eV.", "The mean index rises by 0.2679 from 656 to 486 nm, for an Abbe number of 5.0, which doesn't count, since the crystal absorbs at or near those wavelengths.", "Sunlight (AM1.5G) offers 8.3 mA/cm² above the band gap of 2.34 eV, of which a film 500 nm thick on a mirror, with no reflection at its front, absorbs 8.1. With only the radiative loss of a perfect absorber with that gap, a film's efficiency would be 15.2%.", "Without the coupling, by the same functional and shift, absorption would reach 1 per μm at 3.06 eV, which is at its band gap of 3.06 eV; the spread between polarisations would be 0.46 eV; the index at 589 nm would be 2.18; the Abbe number would be 10.5; a film's efficiency would be 3.7%."]}, "run_times": {"this_property": ["r²SCAN single point, 2 runs (9 atoms): 8 s (24 k-points) and 13 s (120 k-points) on 4 vCPUs (Intel Xeon).", "r²SCAN single point with band energies, 3 runs (9 atoms, 24 k-points): from 10 s (bands at 15 k-points) to 20 s (bands at 48 k-points) on 4 vCPUs (Intel Xeon), summing to 43 s.", "HSE06 single point with band energies (9 atoms, 32 k-points, bands at 3 k-points): 24 s on 16 vCPUs (Intel Xeon).", "r²SCAN+SOC single point with band energies (9 atoms, 24 k-points, with a search for the band edges over many further k-points): 6 s on 16 vCPUs (AMD EPYC).", "r²SCAN+SOC single point with independent-particle optics (9 atoms, 72 k-points, 1,944-point k-mesh for the optics, 206 bands): 4.4 min on 16 vCPUs (AMD EPYC).", "r²SCAN single point with independent-particle optics (9 atoms, 72 k-points, 1,944-point k-mesh for the optics, 103 bands): 61 s on 16 vCPUs (Intel Xeon).", "r²SCAN single point with independent-particle optics (9 atoms, 48 k-points, 103 bands, k·p interpolation between the k-points): 2.1 min on 4 vCPUs (Intel Xeon).", "Together these used 1.8 vCPU-hours."]}}